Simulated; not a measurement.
{"formula": "NiHfF6", "space_group": "R-3", "property": "Bader charges", "method": {"name": "r²SCAN+U (U = 2.4 eV on Ni), with Bader's analysis of the density", "program": "our DFT code", "known_error": "In our tests on over 100 crystals, our DFT code's and VASP's mean charges of an element differed by 0.01 e in the median, and by about 0.3 e at most, in perchlorates, where our DFT code's match a calculation with all the electrons."}, "notes": ["A Bader charge is not an oxidation state: in a salt it's usually smaller, and in an alloy it also counts how the atoms share the space.", "Our own script averages the atoms' charges, and gives any maximum of the density on a bond between two like atoms of a non-metal or metalloid to those atoms.", "The values leave out spin–orbit coupling.", "The remaining notes are on the crystal's structure and ground state.", "In our tests on five chlorides and bromides, the gap in r²SCAN with a U was up to 1.5 eV too narrow. We have tested no fluoride, whose gap may be several eV too narrow.", "r²SCAN+U can choose the wrong magnetic order, or give one to a crystal that really has none."], "values": {"mean_charges_e": {"Ni": 1.55, "Hf": 2.94, "F": -0.75}, "mean_basin_volumes_Å3": {"Ni": 8.7, "Hf": 9.8, "F": 15.4}}, "structure": {"cell": {"a": 5.307, "c": 13.925}, "sites": [["Ni", "3a", 0, 0, 0], ["Hf", "3b", 0, 0, 0.5], ["F", "18f", -0.0011, 0.3951, 0.2498]], "relaxed_in": "r²SCAN+U (U = 2.4 eV on Ni)", "starting_structure": "a calculated one, made by putting other elements into a structure from the Materials Project or the Crystallography Open Database and relaxing it with the learned potential PET-OMat"}, "ground_state": {"method": "r²SCAN+U", "program": "our DFT code", "energy_above_hull_meV_per_atom": 13, "magnetic_order": "antiferromagnetic"}, "notes_on_the_results": {"notes": ["The basins leave out 2% of the cell, where the density is under 0.001 electrons per bohr³."]}, "run_times": {"this_property": ["Our DFT code, r²SCAN+U single point with Bader charges (16 atoms, 256 k-points, spin-polarised): 52 s on 16 vCPUs (AMD EPYC)."]}}